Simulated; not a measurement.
{"formula": "Rb3Tl2Cl3F2", "space_group": "I4/mmm", "property": "orbital make-up of the electronic states", "method": {"name": "r²SCAN+rVV10, with Löwdin's projections of the states", "program": "our DFT code", "known_error": "In our tests on 61 crystals, our DFT code and VASP agreed within 0.05 eV on a centre and 1 point on a share nine times in ten, but another choice of orbitals often changes a share by 10 to 60% of itself, and typically moves a centre by 0.1 eV, or by 0.3 for an early metal's d and 0.7 for a metal's p."}, "notes": ["Our DFT code projects the states on free atoms' orbitals, made orthogonal by Löwdin's method, and our own script averages over energy, so counts and shares are approximate.", "A shell's centre is the mean energy of the middle 80% of its filled states, over all its element's atoms, and its marks are the means around their 10% and 90% points. Its count includes its share of the bonds, so a formally empty shell has one too.", "What a shell has below the lowest energy that is counted, as in the 2s bands of N, O and F, is left out, so its count can be short.", "Energies are from the valence-band top, and states are counted down to −12 eV, or −17 for Rb 4p and Tl 6s. A shell may have gaps between its marks, so its centre is a mean and needn't be a level. Weight in a distant band can pull a mark far out, and the centre too.", "The shares of the highest filled and the lowest empty state are means over any states that are degenerate with them. Those within 0.3 eV can differ, since a flatter band nearby can outweigh that state.", "The rest of the states lies in shells that aren't named, such as most elements' outer s, or in no orbital, as between the atoms. Most metals' empty p shells aren't projected on, so their neighbours' counts and shares take in part of that weight.", "These states are calculated without spin–orbit coupling, which would split Rb 4p and Tl 6p.", "The remaining notes are on the crystal's structure and ground state.", "Without spin–orbit coupling, the gap in r²SCAN+rVV10 of a halide of Tl or Pb is typically about 10% too narrow.", "With spin–orbit coupling a gap in r²SCAN+rVV10 is usually too narrow, so it needn't be nearer the real one than the gap without."], "structure": {"cell": {"a": 4.526, "c": 32.451}, "sites": [["Rb", "2a", 0, 0, 0], ["Rb", "4e", 0, 0, 0.398], ["Tl", "4e", 0, 0, 0.2121], ["Cl", "2b", 0, 0, 0.5], ["Cl", "4e", 0, 0, 0.0998], ["F", "4d", 0, 0.5, 0.25]], "relaxed_in": "r²SCAN+rVV10", "starting_structure": "a calculated one from the Alexandria database"}, "values": {"filled_shells": {"Rb 4p": {"electrons_per_atom": 6.0, "centre_eV": -9.2, "lower_mark_eV": -9.4, "upper_mark_eV": -8.9}, "Tl 6s": {"electrons_per_atom": 1.8, "centre_eV": -2.47, "lower_mark_eV": -4.4, "upper_mark_eV": -0.1}, "Tl 6p": {"electrons_per_atom": 0.5, "centre_eV": -2.06, "lower_mark_eV": -3.5, "upper_mark_eV": -0.3}, "Cl 3p": {"electrons_per_atom": 5.8, "centre_eV": -1.28, "lower_mark_eV": -1.6, "upper_mark_eV": -1.0}, "F 2p": {"electrons_per_atom": 5.6, "centre_eV": -2.48, "lower_mark_eV": -4.2, "upper_mark_eV": -0.9}}, "shares_within_0.3_eV_of_the_valence_band_top_percent": {"Tl 6s": 42, "F 2p": 36, "Cl 3p": 16, "Tl 6p": 5, "the rest": 1}, "shares_within_0.3_eV_of_the_conduction_band_bottom_percent": {"Tl 6p": 71, "F 2p": 6, "Tl 6s": 2, "Cl 3p": 1, "the rest": 20}, "shares_of_the_highest_filled_state_percent": {"Tl 6s": 47, "F 2p": 28, "Cl 3p": 18, "Tl 6p": 7, "the rest": 1}, "shares_of_the_lowest_empty_state_percent": {"Tl 6p": 71, "F 2p": 9, "Cl 3p": 2, "Tl 6s": 1, "the rest": 18}}, "ground_state": {"method": "r²SCAN+rVV10", "program": "our DFT code", "energy_above_hull_meV_per_atom": 82, "magnetic_order": "none"}, "notes_on_the_results": {"notes": ["The highest energy at which Rb 4p holds most of the states is −8.79 eV, and the next band begins 4.10 eV above that."]}, "run_times": {"this_property": ["Our DFT code, r²SCAN+rVV10 single point with density of states (10 atoms, 6×6×6 k-mesh, 13×13×13 k-mesh for the density of states): 18 s on 16 vCPUs (AMD EPYC)."]}}